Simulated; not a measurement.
{"formula": "Ag5HgSbO6", "space_group": "P-31c", "property": "relaxed structure and formation energy", "method": {"name": "r²SCAN", "program": "dft", "known_error": "On oxides and halides in our tests, it missed measured formation enthalpies by 0.07 eV per atom and volumes by 1% on average. Its competing phases and elements may have used any of our builds. Put on one zero, their energies agreed within 0.13 meV per atom in nine of ten, but about one magnetic run in fifty ended in another state."}, "notes": ["A learned potential took the relaxation's first steps, and DFT finished it. No distortion of lower symmetry was looked for, except any that an order of spins or orbitals brings, so the crystal may be unstable against one.", "The values with spin–orbit coupling rest on a further run, with no atom moved. All the others leave it out.", "The hull is built from a list of measured and predicted phases of these elements, in the same method. Most of those were relaxed by a learned potential and then loosely by DFT, which in a few left the potential's cell as it was.", "In our tests the cohesive energies of 22 transition metals missed by 0.4 eV per atom on average, and a compound carries its elements' errors in proportion.", "A label such as Ag1 counts that element's sites, in the structure's order.", "Our list of phases has no other structure of this formula, so none was compared.", "r²SCAN puts Cu's and Ag's filled d levels too high, so such a compound's gap is typically 0.8 to 1.5 eV too narrow, and can close."], "values": {"formation_energy_eV_per_atom": -0.596, "energy_above_hull_meV_per_atom": 0, "cohesive_energy_eV_per_atom": 3.24, "band_gap_eV": 0.0, "states_at_fermi_level_per_eV_per_atom": null, "unenhanced_sommerfeld_coefficient_mJ_per_K2_per_mol_of_atoms": null, "density_g_per_cm3": 8.44, "volume_Å3_per_atom": 14.49, "magnetic_order": "none", "formation_energy_with_spin_orbit_eV_per_atom": -0.589, "band_gap_with_spin_orbit_eV": 0.0, "states_at_fermi_level_with_spin_orbit_per_eV_per_atom": null, "dimensions_of_bonding": 3, "is_polar": false, "nearest_neighbours_Å": {"Sb–O": 2.01, "Ag–O": 2.11, "Hg–O": 2.39}, "neighbours": {"Ag1": "3 O at 2.28 Å and 1 Ag at 2.93 Å [AgO₃, with angles of 116°]", "Ag2": "2 O at 2.11 Å (180° apart) and 4 Ag at 2.97 Å", "Hg": "6 O at 2.39 Å", "Sb": "6 O at 2.01 Å [SbO₆ octahedron, angles 86 to 92°]", "O": "1 Sb at 2.01 Å, 2 Ag at 2.11 and 2.28 Å and 1 Hg at 2.39 Å"}, "shortest_distances_of_other_pairs_Å": {"Hg–Sb": 3.43, "Ag–Hg": 3.53, "Ag–Sb": 3.53}, "lowest_mixture_of_other_formulas": [{"formula": "Ag2O", "space_group": "Pn-3m", "share_of_atoms": 0.577, "formation_energy_eV_per_atom": -0.148, "structure_is_from": "the Materials Project"}, {"formula": "Hg2Sb2O7", "space_group": "Fd-3m", "share_of_atoms": 0.423, "formation_energy_eV_per_atom": -1.18, "structure_is_from": "the Materials Project"}], "energy_above_that_mixture_meV_per_atom": -12}, "structure": {"cell": {"a": 5.935, "c": 12.35}, "sites": [["Ag", "4e", 0, 0, 0.1185], ["Ag", "6g", 0.5, 0, 0], ["Hg", "2c", "1/3", "2/3", 0.25], ["Sb", "2d", "2/3", "1/3", 0.25], ["O", "12i", 0.0471, 0.3958, 0.658]], "relaxed_in": "r²SCAN", "before_relaxation": {"source": "a calculated one from the Materials Project", "space_group": "P-31c", "cell": {"a": 6.043, "c": 12.557}, "sites": [["Ag", "4e", 0, 0, 0.1217], ["Ag", "6g", 0.5, 0, 0], ["Hg", "2c", "1/3", "2/3", 0.25], ["Sb", "2d", "2/3", "1/3", 0.25], ["O", "12i", 0.0463, 0.3951, 0.6579]]}}, "notes_on_the_results": {"notes": ["Through its 3 O, Ag1 shares corners with 3 Ag (Ag–O–Ag 98°), 3 Hg and 3 Sb. Through its 2 O, Ag2 shares corners with 2 Ag (Ag–O–Ag 98°), 2 Hg and 2 Sb. Through its 6 O, Hg shares edges with 3 Sb, and corners with 12 Ag. Through its 6 O, Sb shares edges with 3 Hg, and corners with 12 Ag.", "The formation energy is relative to fcc Ag, solid Hg, rhombohedral Sb and O₂ molecules.", "The relaxed crystal is itself among the listed phases, one from the Materials Project, and the Materials Project or the COD lists a sample in its space group.", "No lower state came from starting with parallel or opposed spins.", "Any gap is under 0.05 eV, as the valence and conduction bands touch or nearly do.", "With spin–orbit coupling any gap is at most 0.02 eV.", "No value is given for the states at the Fermi level or the Sommerfeld coefficient, since the states vary too steeply with energy there for an average to describe them."]}, "run_times": {"relaxation_and_ground_state": ["The learned potential PET-MAD, first guess at the structure, which DFT may not use (26 atoms): 10 s on 4 vCPUs (Intel Xeon).", "r²SCAN single point, 3 runs (26 atoms): from 18 s (100 k-points, light settings) to 31 s (75 k-points, light settings) on 4 vCPUs (AMD EPYC), summing to 76 s.", "r²SCAN single point, 11 runs: from 8 s to 42 s (both of those: 26 atoms, 75 k-points, spin-polarised, light settings) on 16 vCPUs (AMD EPYC), summing to 3.4 min.", "r²SCAN relaxation (26 atoms, 147 k-points, 6 steps): 17 s on 16 vCPUs (AMD EPYC).", "r²SCAN single point with band energies, 4 runs (26 atoms, 150 k-points): from 9 s (bands at 10 k-points) to 56 s (bands at 279 k-points) on 16 vCPUs (AMD EPYC), summing to 1.9 min.", "r²SCAN single point with density of states (26 atoms, 75 k-points, 600-point k-mesh for the density of states): 21 s on 16 vCPUs (AMD EPYC).", "r²SCAN+SOC single point with density of states (26 atoms, 75 k-points, 600-point k-mesh for the density of states): 8.7 min on 16 vCPUs (AMD EPYC).", "r²SCAN+SOC single point with band energies (26 atoms, 75 k-points, bands at 10 k-points): 25 s on 16 vCPUs (AMD EPYC).", "Together these used 4.1 vCPU-hours."]}}